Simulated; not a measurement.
{"formula": "Ca4Ta2O9", "space_group": "P2_1/c", "property": "electronic permittivity and Born charges", "method": {"name": "HSE06 perturbation theory, with the ions held, on the structure from r²SCAN", "program": "dft", "known_error": "In our tests of HSE06 on 19 crystals without moments, the electronic permittivity was typically 2% from the measured one, and at worst 35% too low."}, "notes": ["The indices and the reflectance, at normal incidence, hold well below the gap and above the vibrations, and the polarisability is by Clausius and Mossotti's relation. A single permittivity is a mean over directions, and the single index and the reflectance follow from the mean electronic permittivity. The principal indices are listed lowest first, and the birefringence is their spread.", "Tensors have x along a and y in the plane of a and b, and a Born tensor is that of the atom at its site's listed position, with a row for each direction of the field. An element's sites are numbered in the structure's order.", "The structure's stability wasn't tested in HSE06.", "The values leave out spin–orbit coupling.", "The remaining notes are on the crystal's structure and ground state.", "In a wide-gap oxide of Ti, V, Nb, Ta, Mo or W, the gap in r²SCAN is typically 0 to 15% below the measured edge of absorption, by our tests."], "values": {"electronic_permittivity": 3.78, "refractive_index": 1.94, "principal_refractive_indices": [1.922, 1.949, 1.96], "birefringence": 0.037, "reflectance_below_the_gap": 0.103, "electronic_polarisability_Å3_per_formula_unit": 21.9, "electronic_permittivity_tensor": [[3.8, 0, 0.02], [0, 3.84, 0], [0.02, 0, 3.7]], "born_charges_e": [{"site": "Ca1", "mean": 2.78, "tensor": [[2.83, -0.13, 0.18], [0.12, 2.63, -0.4], [0.05, 0.3, 2.89]]}, {"site": "Ca2", "mean": 2.77, "tensor": [[2.56, 0.31, -0.04], [-0.35, 2.63, -0.01], [0.02, -0.04, 3.12]]}, {"site": "Ca3", "mean": 2.42, "tensor": [[2.43, -0.04, 0.15], [0.18, 2.33, 0.03], [0.02, 0.15, 2.51]]}, {"site": "Ca4", "mean": 2.37, "tensor": [[2.54, -0.14, -0.06], [-0.03, 2.68, -0.21], [-0.01, -0.08, 1.89]]}, {"site": "Ca5", "mean": 2.45, "tensor": [[2.2, 0.19, -0.02], [-0.04, 2.46, 0.04], [0.07, 0.13, 2.68]]}, {"site": "Ta1", "mean": 6.18, "tensor": [[6.25, -0.3, -0.12], [0.56, 6.44, -0.03], [-0.04, -0.01, 5.84]]}, {"site": "Ta2", "mean": 6.24, "tensor": [[6.49, 0.08, 0.09], [-0.13, 6.48, 0.6], [0.05, -0.16, 5.74]]}, {"site": "O1", "mean": -2.65, "tensor": [[-2.37, -0.91, -0.79], [-0.87, -3.15, -1.1], [-0.66, -1.04, -2.43]]}, {"site": "O2", "mean": -2.42, "tensor": [[-2.67, 0.55, 0.99], [0.42, -1.97, -0.26], [0.96, -0.19, -2.62]]}, {"site": "O3", "mean": -2.47, "tensor": [[-1.82, 0.31, -0.54], [0.25, -2.37, 0.99], [-0.47, 0.92, -3.21]]}, {"site": "O4", "mean": -2.39, "tensor": [[-2.23, -0.77, -0.28], [-0.73, -2.96, -0.41], [-0.32, -0.51, -1.98]]}, {"site": "O5", "mean": -2.66, "tensor": [[-3.63, -0.04, 1.3], [0.06, -1.92, -0.07], [1.23, -0.1, -2.43]]}, {"site": "O6", "mean": -2.42, "tensor": [[-1.83, 0.25, -0.21], [0.17, -3.17, 0.8], [-0.17, 0.88, -2.25]]}, {"site": "O7", "mean": -2.38, "tensor": [[-2.83, -0.75, -0.71], [-0.81, -2.22, -0.51], [-0.78, -0.52, -2.1]]}, {"site": "O8", "mean": -2.4, "tensor": [[-3.14, -0.39, 0.73], [-0.34, -2.0, 0.26], [0.77, 0.37, -2.06]]}, {"site": "O9", "mean": -2.65, "tensor": [[-2.09, 0.88, -0.61], [0.91, -3.25, 1.06], [-0.67, 1.06, -2.59]]}]}, "structure": {"cell": {"a": 9.807, "b": 5.519, "c": 17.046, "beta": 124.04}, "sites": [["Ca", "2a", 0, 0, 0], ["Ca", "2d", 0.5, 0, 0.5], ["Ca", "4e", 0.0463, 0.0196, 0.395], ["Ca", "4e", 0.2855, 0.5033, 0.7709], ["Ca", "4e", 0.3773, 0.0183, 0.0715], ["Ta", "4e", 0.174, 0.5079, 0.3358], ["Ta", "4e", 0.3322, 0.5105, 0.1641], ["O", "4e", 0.0458, 0.699, 0.7498], ["O", "4e", 0.1226, 0.6154, 0.4238], ["O", "4e", 0.172, 0.1702, 0.5533], ["O", "4e", 0.1979, 0.7039, 0.6293], ["O", "4e", 0.2236, 0.0923, 0.735], ["O", "4e", 0.2638, 0.2103, 0.4038], ["O", "4e", 0.378, 0.6783, 0.3987], ["O", "4e", 0.4434, 0.6183, 0.1069], ["O", "4e", 0.48, 0.2089, 0.2176]], "relaxed_in": "r²SCAN", "starting_structure": "a calculated one from the Materials Project"}, "ground_state": {"method": "r²SCAN", "program": "dft", "energy_above_hull_meV_per_atom": 0, "magnetic_order": "none"}, "run_times": {"this_property": ["HSE06 single point (60 atoms, 4 k-points): 21 s on 16 vCPUs (AMD EPYC).", "HSE06 DFPT permittivity and Born charges with their ground state (60 atoms, 4 k-points, further k-points of its own for the field's response): 3.8 min on 32 vCPUs (Intel Xeon).", "Together these used 2.1 vCPU-hours."]}}